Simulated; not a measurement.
{"formula": "Ba3P4", "space_group": "Fdd2", "property": "Seebeck coefficient against doping and temperature", "of": {"carriers": "electrons"}, "method": {"name": "Boltzmann equation at a constant relaxation time, on r²SCAN's bands with spin–orbit coupling and without rVV10", "program": "The DFT code and BoltzTraP2 26.3.1", "known_error": "In our tests on 18 doped crystals with gaps under 1 eV in r²SCAN, it missed 76 measured coefficients by 24 μV/K in the median, and nine in ten by under 100. Our checks add no k-points between the lines that a note describes, so a value can occasionally be off by several times what they show, above all where many bands cross near an edge, as in a supercell."}, "notes": ["The undoped values hang on the gap, and the coefficient above all on the assumption that electrons and holes have the same relaxation time. At 300 K they hold only for a perfect crystal, since a real one's defects can outnumber so few carriers.", "Each mass is that of one parabolic band with as many electrons and the same conductivity or Seebeck coefficient. Those are of the electrons alone, and count the undoped crystal's own among them.", "The values without an axis are for grains of all orientations side by side.", "While one sign of carrier conducts, the coefficient depends on how the relaxation time changes with energy, and not on its length. The second set of values has scattering in proportion to the density of states, which in doped crystals missed measurements by more, nearly always falling short, and sometimes had the wrong sign.", "Doping only moves the Fermi level in the static crystal's bands, which is crude at 10²¹ per cm³. Phonon drag and polarons are left out, and whether the crystal can be so doped or so heated isn't calculated."], "caution": "Some of these results are doubtful; see the notes after them.", "values": {"net_doping_per_cm3": [1e+18, 1e+19, 1e+20, 1e+21], "seebeck_coefficient_microvolt_per_K": {"300 K": [-482, -289, -134, -44], "600 K": [-588, -406, -224, -80], "900 K": [-275, -432, -276, -107]}, "seebeck_coefficient_with_scattering_by_density_of_states_microvolt_per_K": {"300 K": [-421, -227, -68, -24], "600 K": [-504, -321, -142, -44], "900 K": [-256, -356, -198, -63]}, "seebeck_coefficient_by_axis_microvolt_per_K": {"a": {"300 K": [-468, -273, -108, -16], "600 K": [-546, -363, -177, -45], "900 K": [-150, -370, -226, -78]}, "b": {"300 K": [-494, -301, -150, -48], "600 K": [-612, -429, -244, -83], "900 K": [-356, -457, -290, -106]}, "c": {"300 K": [-496, -303, -154, -53], "600 K": [-615, -436, -251, -93], "900 K": [-309, -461, -302, -122]}}, "conductivity_over_relaxation_time_1e18_per_ohm_m_s": {"300 K": [0.034, 0.34, 3.4, 30], "600 K": [0.034, 0.33, 3.3, 28], "900 K": [0.13, 0.34, 3.1, 27]}, "conductivity_over_relaxation_time_by_axis_1e18_per_ohm_m_s": {"a": {"300 K": [0.048, 0.47, 4.2, 15], "600 K": [0.038, 0.36, 3.2, 15], "900 K": [0.12, 0.3, 2.5, 14]}, "b": {"300 K": [0.032, 0.32, 3.4, 41], "600 K": [0.036, 0.35, 3.7, 38], "900 K": [0.14, 0.39, 3.7, 35]}, "c": {"300 K": [0.023, 0.23, 2.5, 33], "600 K": [0.028, 0.27, 2.8, 32], "900 K": [0.12, 0.32, 3.0, 31]}}, "undoped_seebeck_coefficient_microvolt_per_K": {"300 K": -108, "600 K": -161, "900 K": -195}, "undoped_seebeck_coefficient_with_scattering_by_density_of_states_microvolt_per_K": {"300 K": -146, "600 K": -156, "900 K": -196}, "undoped_seebeck_coefficient_by_axis_microvolt_per_K": {"a": {"300 K": -379, "600 K": -140, "900 K": -60}, "b": {"300 K": 15, "600 K": -210, "900 K": -291}, "c": {"300 K": 127, "600 K": -128, "900 K": -231}}, "undoped_conductivity_over_relaxation_time_1e18_per_ohm_m_s": {"300 K": 3.2e-06, "600 K": 0.0064, "900 K": 0.12}, "undoped_conductivity_over_relaxation_time_by_axis_1e18_per_ohm_m_s": {"a": {"300 K": 3.7e-06, "600 K": 0.007, "900 K": 0.12}, "b": {"300 K": 3.2e-06, "600 K": 0.0067, "900 K": 0.12}, "c": {"300 K": 2.6e-06, "600 K": 0.0056, "900 K": 0.11}}, "undoped_carriers_of_each_sign_per_cm3": {"300 K": 50000000000000.0, "600 K": 1.2e+17, "900 K": 2.5e+18}, "fermi_level_above_the_conduction_band_bottom_eV": {"300 K": [-0.08, -0.01, 0.08, 0.28], "600 K": [-0.22, -0.1, 0.04, 0.27], "900 K": [-0.3, -0.2, -0.02, 0.25]}, "conductivity_mass_in_electron_masses": {"300 K": [0.82, 0.82, 0.84, 0.95], "600 K": [0.85, 0.85, 0.87, 0.99], "900 K": [0.91, 0.91, 0.92, 1.1]}, "seebeck_mass_in_electron_masses": {"300 K": [0.92, 0.93, 1.1, 1.5], "600 K": [1.2, 1.2, 1.3, 1.4], "900 K": [1.3, 1.3, 1.3, 1.3]}, "highest_power_factor_over_relaxation_time_1e10_W_per_m_K2_s": {"300 K": 7.5, "600 K": 22, "900 K": 34}, "doping_at_that_power_factor_per_cm3": {"300 K": 3e+20, "600 K": 4e+20, "900 K": 5e+20}, "seebeck_coefficient_at_that_power_factor_microvolt_per_K": {"300 K": -86, "600 K": -128, "900 K": -155}, "with_a_coefficient_of_at_least_100_microvolt_per_K": {"highest_power_factor_over_relaxation_time_1e10_W_per_m_K2_s": {"300 K": 7.3}, "doping_at_that_power_factor_per_cm3": {"300 K": 2e+20}, "seebeck_coefficient_at_that_power_factor_microvolt_per_K": {"300 K": -101}}, "gap_of_these_bands_eV": 0.67}, "structure": {"cell": {"a": 14.838, "b": 18.179, "c": 6.19}, "sites": [["Ba", "8a", 0, 0, 0], ["Ba", "16b", 0.0055, 0.1692, 0.4922], ["P", "16b", 0.0778, 0.4968, 0.0068], ["P", "16b", 0.097, 0.1729, 0.98]], "relaxed_in": "r²SCAN+rVV10", "starting_structure": "a measured one from the Crystallography Open Database"}, "ground_state": {"method": "r²SCAN+rVV10", "program": "dft", "energy_above_hull_meV_per_atom": 0, "magnetic_order": "none"}, "notes_on_the_results": {"notes": ["The undoped crystal's own electrons and holes change the coefficient by 10 μV/K or more up to 10¹⁸ per cm³ at 600 K and up to 10¹⁹ at 900 K, and the second set's often at heavier doping and lower temperature too. Those values hang on the gap, and on giving electrons and holes the same relaxation time. r²SCAN usually makes a gap too narrow. HSE06 gives these bands a gap of 1.09 eV.", "The bands have a gap of 0.67 eV, against a gap of 0.67 eV without spin–orbit coupling.", "Within 0.3 eV of their bottom, the conduction bands have minima at Γ (one valley) and at the zone-boundary point k = (1, 0, 0) (one valley, shared by 2 bands, 0.10 eV higher). Here k is in the reciprocal axes of the conventional cell. Valleys with a barrier of under 15 meV between them count as one. Where two bands cross, the interpolation can make the crossing look like a valley.", "The sums count the calculated bands' states within 1.2 eV of the band edges, with BoltzTraP2's limit on the Fermi function's argument (fd._FD_XMAX) set to 60. For the second set, our script finds the mean squared velocity at each energy in bins of 0.005 meV, on up to eight randomly shifted k-meshes.", "BoltzTraP2 interpolated the bands from 698 k-points that symmetry leaves distinct, and misses further points near the edges by about 1 meV. The crystal's lattice planes lie up to 9.1 Å apart, so each k-point near a band edge was put on a line of 16 across the zone, at right angles to those planes. As a check, the sums were repeated with lines of half as many, and with a Fourier series that is smoother from one line to the next, each time with other random shifts. That changes the given tables of Seebeck coefficients and conductivities by 1% or less, with a coefficient's size taken as at least 86 μV/K and at most 500.", "The highest power factor is sought among the dopings of 10¹⁷ to 10²¹ per cm³ that give the coefficient the carriers' own sign, and leave the Fermi level within 0.5 eV of the gap. At 300 K its coefficient is under 100 μV/K in size, so the carriers' own conduction of heat would leave a poor thermoelectric.", "The remaining notes are on the crystal's structure and ground state.", "At its size, the gap in r²SCAN+rVV10 is typically 20 to 40% too narrow, by our tests, and can be under half the real one."]}, "run_times": {"this_property": ["r²SCAN single point, 2 runs (14 atoms): 12 s (24 k-points) and 24 s (96 k-points) on 4 vCPUs (AMD EPYC).", "r²SCAN single point with band energies (14 atoms, 75 k-points, bands at 88 k-points): 23 s on 16 vCPUs (AMD EPYC).", "r²SCAN single point with band energies (14 atoms, 75 k-points, bands at 4 k-points): 16 s on 4 vCPUs (AMD EPYC).", "r²SCAN+SOC single point with band energies, 6 runs (14 atoms, 48 k-points): from 41 s (bands at 27 k-points) to 5.5 min (bands at 185 k-points) on 16 vCPUs, summing to 17 min.", "BoltzTraP2, band interpolation and Boltzmann transport, 3 runs (14 atoms, 20 bands): from 27 s (370 irreducible k-points) to 42 s (698 irreducible k-points) on 4 vCPUs (Intel Xeon), summing to 1.8 min.", "BoltzTraP2, band interpolation and search for valleys (14 atoms, 20 bands, 147 irreducible k-points): 3 s on 4 vCPUs (AMD EPYC).", "Together these used 4.8 vCPU-hours."]}}